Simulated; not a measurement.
{"formula": "NdPO4", "space_group": "P2_1/c", "property": "electronic permittivity and Born charges", "method": {"name": "HSE06 perturbation theory, with the ions held, on the structure from r²SCAN", "program": "our DFT code", "known_error": "In our tests of HSE06 on 19 crystals without moments, the electronic permittivity was typically 2% from the measured one, and at worst 35% too low, but no tested crystal had 4f in the core."}, "notes": ["The indices and the reflectance, at normal incidence, hold well below the gap and above the vibrations, and the polarisability is by Clausius and Mossotti's relation. A single permittivity is a mean over directions, and the single index and the reflectance follow from the mean electronic permittivity. The principal indices are listed lowest first, and the birefringence is their spread.", "Tensors have x along a and y in the plane of a and b, and a Born tensor is that of the atom at its site's listed position, with a row for each direction of the field. An element's sites are numbered in the structure's order.", "The structure's stability wasn't tested in HSE06.", "The remaining notes are on the crystal's structure and ground state.", "Nd is calculated as trivalent, with its 4f electrons held in the core, so their moment and levels are left out. Its PAW file is pslibrary's, regenerated with an added f projector that was set by agreement with VASP.", "The gap in r²SCAN is usually too narrow, but the 4f levels that are left out, above all Pr's and Tb's, can really lie inside a wide gap, and make the real one narrower still."], "caution": "The crystal's structure or ground state is in some doubt; see the notes after the results.", "values": {"electronic_permittivity": 3.18, "refractive_index": 1.78, "principal_refractive_indices": [1.761, 1.762, 1.826], "birefringence": 0.065, "reflectance_below_the_gap": 0.079, "electronic_polarisability_Å3_per_formula_unit": 7.4, "electronic_permittivity_tensor": [[3.33, 0, -0.01], [0, 3.1, 0], [-0.01, 0, 3.1]], "born_charges_e": [{"site": "Nd", "mean": 4.09, "tensor": [[4.17, 0.16, -0.07], [0.06, 4.06, -0.09], [-0.09, -0.17, 4.03]]}, {"site": "P", "mean": 3.59, "tensor": [[4.1, 0.05, 0], [0, 3.37, 0.06], [0.06, 0.01, 3.3]]}, {"site": "O1", "mean": -1.94, "tensor": [[-1.8, -0.43, -0.12], [-0.47, -2.25, -0.15], [-0.11, -0.09, -1.77]]}, {"site": "O2", "mean": -1.93, "tensor": [[-2.24, -0.43, 0.15], [-0.44, -2.41, 0.23], [0.1, 0.29, -1.13]]}, {"site": "O3", "mean": -1.92, "tensor": [[-2.14, 0.24, 0.34], [0.24, -1.52, -0.53], [0.35, -0.43, -2.1]]}, {"site": "O4", "mean": -1.89, "tensor": [[-2.09, 0.07, -0.29], [0.09, -1.24, 0.51], [-0.32, 0.47, -2.33]]}]}, "measured": ["Measured: refractive index 1.793 (monazite, at 589 nm, least principal value, natural mineral).", "Measured: refractive index 1.86 (monazite, at 589 nm, greatest principal value, natural mineral)."], "structure": {"cell": {"a": 6.413, "b": 6.984, "c": 8.152, "beta": 126.19}, "sites": [["Nd", "4e", 0.183, 0.1575, 0.2822], ["P", "4e", 0.3097, 0.6622, 0.1969], ["O", "4e", 0.1179, 0.6674, 0.6185], ["O", "4e", 0.1913, 0.5051, 0.2506], ["O", "4e", 0.3359, 0.6044, 0.0275], ["O", "4e", 0.4132, 0.2122, 0.1248]], "relaxed_in": "r²SCAN", "starting_structure": "a measured one from the Crystallography Open Database"}, "ground_state": {"method": "r²SCAN", "program": "our DFT code", "energy_above_hull_meV_per_atom": 0, "magnetic_order_without_4f_moments": "none"}, "notes_on_the_results": {"notes": ["The remaining notes are on the crystal's structure and ground state.", "Only estimates put some other structures of this formula higher, so one may still be lower. They rest partly on a stored DFT result in VASP's r²SCAN+D3, shifted by a fit to the scale of our DFT code's r²SCAN, and partly on a structure that a learned potential relaxed, and DFT didn't."]}, "run_times": {"this_property": ["Our DFT code, HSE06 single point (24 atoms, 12 k-points): 52 s on 16 vCPUs (AMD EPYC).", "Our DFT code, HSE06 DFPT permittivity and Born charges with their ground state (24 atoms, 12 k-points): 5.6 min on 16 vCPUs (AMD EPYC).", "Together these used 1.7 vCPU-hours."]}}